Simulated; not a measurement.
{"formula": "Cu4AgSb", "space_group": "F-43m", "property": "orbital make-up of the electronic states", "method": {"name": "r²SCAN, with Löwdin's projections of the states", "program": "our DFT code", "known_error": "In our tests on 61 crystals, our DFT code and VASP agreed within 0.05 eV on a centre and 1 point on a share nine times in ten, but another choice of orbitals often changes a share by 10 to 60% of itself, and typically moves a centre by 0.1 eV, or by 0.3 for an early metal's d and 0.7 for a metal's p."}, "notes": ["Our DFT code projects the states on free atoms' orbitals, made orthogonal by Löwdin's method, and our own script averages over energy, so counts and shares are approximate.", "A shell's centre is the mean energy of the middle 80% of its filled states, over all its element's atoms, and its marks are the means around their 10% and 90% points. Its count includes its share of the bonds, so a formally empty shell has one too.", "Energies are from the Fermi level, and states are counted down to −12 eV, or −17 for Sb 5s and Sb 5p. A shell may have gaps between its marks, so its centre is a mean and needn't be a level. Weight in a distant band can pull a mark far out, and the centre too.", "Densities of states are of both spins, and are converged to about 5%, except beside narrow peaks and in dips. Those at the Fermi level are averaged over about 0.1 eV, so beside a steep edge they take in its tail.", "These states are calculated without spin–orbit coupling, which would split Sb 5p."], "caution": "Some of these results are doubtful; see the notes after them.", "values": {"filled_shells": {"Cu 3d": {"electrons_per_atom": 9.8, "centre_eV": -2.91, "lower_mark_eV": -4.4, "upper_mark_eV": -1.8}, "Ag 4d": {"electrons_per_atom": 9.9, "centre_eV": -5.01, "lower_mark_eV": -6.0, "upper_mark_eV": -3.1}, "Sb 5s": {"electrons_per_atom": 1.8, "centre_eV": -9.51, "lower_mark_eV": -11.3, "upper_mark_eV": -2.0}, "Sb 5p": {"electrons_per_atom": 3.8, "centre_eV": -4.13, "lower_mark_eV": -7.0, "upper_mark_eV": -0.6}}, "states_at_the_fermi_level_per_eV_per_atom": 0.13, "mean_states_per_eV_per_atom_in_ranges_from_the_fermi_level": {"−1.5 to 0 eV": 0.44, "−0.3 to 0 eV": 0.18, "0 to 0.3 eV": 0.12, "0 to 1.5 eV": 0.23}, "shares_at_the_fermi_level_percent": {"Sb 5p": 26, "Cu 3d": 24, "Ag 4d": 3, "Sb 5s": 1, "the rest": 45}, "states_at_the_fermi_level_per_eV_per_atom_of_its_element": {"Cu 3d": 0.048, "Ag 4d": 0.027, "Sb 5s": 0.012, "Sb 5p": 0.21}}, "structure": {"cell": {"a": 7.013}, "sites": [["Cu", "16e", 0.6255, 0.6255, 0.6255], ["Ag", "4a", 0, 0, 0], ["Sb", "4c", 0.25, 0.25, 0.25]], "relaxed_in": "r²SCAN", "starting_structure": "a calculated one from the Alexandria database"}, "ground_state": {"method": "r²SCAN", "program": "our DFT code", "energy_above_hull_meV_per_atom": 74, "magnetic_order": "none"}, "notes_on_the_results": {"notes": ["Within 1.5 eV of the Fermi level the density of states, per eV and atom and averaged over about 0.1 eV, is highest (0.85) at the lower end of that range. Within 1.5 eV of the Fermi level it is lowest (0.12) at +0.15 eV.", "The rest of the states lies in shells that aren't named, such as most elements' outer s, or in no orbital, as between the atoms. At the Fermi level it is so large that the named shells are a poor description. Most metals' empty p shells aren't projected on, so their neighbours' counts and shares take in part of that weight."]}, "run_times": {"this_property": ["Our DFT code, r²SCAN single point with density of states (6 atoms, 9×9×9 k-mesh, 16×16×16 k-mesh for the density of states): 30 s on 4 vCPUs (AMD EPYC)."]}}